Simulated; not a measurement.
{"material": "amorphous SiO₂/largely crystalline HfO₂ with an oxide layer of 75% Mg and 25% Sc", "family": "dipole layers between amorphous silica and largely crystalline hafnia", "design": {"dopant": "Mg", "codopant": "Sc", "share": 25}, "added_cations_1e14_per_cm2": {"Mg": 5.44, "Sc": 1.81}, "method": "Learned potentials made this structure. NEP89 quenched the two films, and PET-MAD relaxed them, and then, with every mass set to 25 u, melted the middle of the stack at 5000 K, held it at 3200 K for 4.5 ps, cooled it to 1400 K in 9 ps and then to 100 K, and relaxed it. r²SCAN at 500 eV (PAW, Γ point, dipole correction) then relaxed it for up to 12 steps, towards 0.12 eV/Å. Atoms tagged 0 stayed where the potentials put them, and those tagged 2 moved as one body. The undoped stacks' and crystalline oxides' values were calculated beforehand in the DFT code, with the same PAW files. A threshold shift is the vacuum step of a blank, which is the same stack with a layer of HfO₂, less this stack's.", "check_against_measurements": "This method missed its check: for six elements, differences between mean shifts were 0.32 V off, where 0.25 was allowed and predicting no change gives 0.44. That supports a large change's direction, and not its size. The other quantities are unchecked. Measured with Sc alone, in other stacks: −0.05 V for a whole film of its oxide, with fixed charge taken out (Adachi et al., ECS Transactions 11(4), 157, 2007).", "limits": "There is no silicon channel, gate metal or fixed charge, and the layer was put at the interface by hand. The potentials have no explicit long-range electrostatics. PET-MAD's energies favour large dipoles more than r²SCAN's do, so it probably exaggerates differences between layers. The slab's free faces can set its gap. The melt's height is fixed by an assumed volume for each oxide, which the added thickness mostly repeats.", "note": "This is one small glass. Its step scatters from glass to glass by 0.6 to 1.2 V, depending on the layer, so only the mean of many is a prediction. A state's shares are as the DFT code divides it among the atoms, and another division would give other shares.", "zero_of_the_shifts": "The blank only adds HfO₂ to HfO₂, which should shift nothing, yet its vacuum step lies 0.26 ± 0.05 V from that of the stack with no layer, for an unknown cause. So the zero of these shifts is unsure by about that much, and those from the blank were mostly more negative than the measured ones.", "threshold_shift_of_all_cells_V": {"mean": -0.385, "standard_error": 0.079, "cells": 128, "mean_from_the_stack_with_no_layer": -0.121}, "r2SCAN": {"vacuum_step_hafnia_less_silica_eV": -3.448, "slab_gap_eV": 1.506, "highest_filled_state_shares": {"Si": 0.09, "O": 0.91, "Hf": 0.0, "Mg": 0.0, "Sc": 0.0}, "lowest_empty_state_shares": {"Si": 0.0, "O": 0.39, "Hf": 0.61, "Mg": 0.0, "Sc": 0.0}, "threshold_shift_V": 2.052, "largest_force_left_eV_per_angstrom": 0.079, "dopants": {"Mg": {"effective_coordination_number": 3.89, "oxygen_bond_angstrom": 2.038, "share_of_its_oxygens_on_Si": 0.37, "share_of_its_oxygens_on_Hf": 0.58}, "Sc": {"effective_coordination_number": 4.25, "oxygen_bond_angstrom": 2.066, "share_of_its_oxygens_on_Si": 0.56, "share_of_its_oxygens_on_Hf": 0.22}}, "Si_O_Si_bridges": 43, "oxygens_on_one_Si": 9, "O_O_bonds": 0}, "structure_from_the_learned_potentials": {"cell_angstrom": [10.5, 10.5, 28.0], "elements": "Si O O Si O O O O O O O O O O Si O O O O Si O Si O Si O O O Si O O Si O Si Si O O O O O Si O O Si Si Si Si Si O O O O O O Si Si O O O Si Si Si Si O O O O O O Si Si O O O O Hf O O Hf Hf O O Hf O O O O O Hf Hf O O Hf Hf O O Hf O O O O O Hf O O O Hf Hf Hf O O Hf O O O Hf O O O O O O O O Hf O Hf Hf Hf Hf O O O O O O O O Hf Hf Hf Hf O O O O O O O O O Mg Mg O O Mg Sc Mg Mg Mg O Sc", "tags": "10011111001101001000000010101101100110010001010000011001001111001111100122122122222111111222112121112121222112121222112211221121211122121222111111111111111111111", "positions_angstrom": [[5.483, 5.331, 9.742], [6.033, 1.217, 6.165], [3.886, 8.082, 8.481], [3.409, 4.453, 11.562], [1.213, 1.664, 12.069], [0.027, 9.334, 11.356], [10.484, 0.728, 9.252], [6.578, 4.217, 10.083], [4.447, 2.524, 7.892], [1.002, 2.716, 5.128], [3.573, 2.872, 12.097], [8.04, 2.704, 11.459], [8.086, 0.843, 7.851], [1.356, 7.825, 9.532], [3.244, 1.565, 8.421], [6.092, 9.52, 7.697], [1.844, 4.746, 11.538], [9.304, 9.105, 7.9], [6.905, 5.936, 5.894], [1.547, 9.244, 5.732], [5.449, 5.414, 8.144], [9.769, 4.477, 8.361], [0.288, 3.91, 7.261], [2.596, 6.413, 5.855], [6.572, 1.631, 9.655], [10.462, 9.365, 5.453], [8.215, 10.141, 10.27], [6.982, 0.121, 6.867], [8.223, 8.693, 12.54], [4.01, 4.729, 10.119], [2.14, 1.703, 5.743], [10.015, 4.368, 12.614], [9.055, 9.792, 11.807], [4.805, 9.402, 8.668], [7.857, 9.764, 5.799], [8.706, 3.286, 8.878], [0.18, 6.745, 11.643], [8.753, 5.523, 7.671], [1.642, 5.239, 5.257], [2.649, 1.624, 11.436], [5.622, 3.816, 5.992], [9.032, 7.354, 5.836], [8.516, 5.862, 6.107], [7.615, 1.631, 12.603], [4.952, 2.414, 6.341], [3.318, 9.359, 12.535], [9.152, 8.893, 6.265], [4.192, 6.049, 5.836], [2.104, 0.169, 5.191], [2.278, 7.878, 5.15], [9.487, 4.816, 5.246], [2.771, 1.97, 9.875], [2.376, 8.273, 11.808], [5.515, 5.344, 6.508], [2.284, 7.912, 8.232], [5.488, 9.638, 10.121], [2.138, 6.531, 7.41], [2.01, 1.713, 7.379], [9.234, 0.036, 8.716], [0.954, 8.043, 11.078], [0.277, 5.131, 11.392], [7.534, 2.962, 9.934], [3.814, 0.082, 8.259], [1.738, 9.137, 7.336], [10.402, 4.939, 9.795], [7.174, 2.206, 13.99], [5.767, 6.592, 10.677], [3.468, 0.23, 11.685], [6.614, 0.23, 10.466], [0.465, 4.179, 5.671], [3.65, 2.209, 5.394], [6.508, 0.577, 12.028], [7.358, 10.105, 22.805], [2.11, 3.094, 22.823], [7.441, 8.192, 18.701], [2.11, 10.098, 22.81], [4.554, 6.591, 22.872], [2.002, 8.406, 18.725], [5.983, 3.094, 21.331], [9.798, 3.098, 22.869], [7.358, 3.101, 22.799], [0.738, 10.099, 21.339], [9.799, 6.601, 22.862], [4.232, 2.52, 15.454], [4.231, 6.872, 15.626], [9.086, 8.712, 17.77], [9.405, 6.64, 15.358], [5.062, 3.047, 17.105], [7.412, 4.802, 18.752], [2.11, 6.601, 22.821], [4.554, 3.089, 22.866], [0.74, 3.1, 21.348], [2.015, 4.987, 18.653], [1.334, 3.055, 19.098], [10.123, 4.849, 21.053], [5.091, 10.294, 17.622], [2.146, 8.346, 20.859], [0.949, 10.136, 19.253], [6.678, 10.167, 19.116], [1.534, 1.026, 16.98], [7.395, 8.348, 20.854], [10.124, 6.824, 17.122], [10.121, 8.35, 21.047], [0.625, 4.999, 17.221], [2.149, 4.851, 20.866], [8.653, 8.349, 22.436], [3.402, 1.341, 22.444], [7.746, 1.581, 18.707], [3.708, 4.481, 17.67], [7.396, 4.856, 20.85], [2.26, 1.196, 18.791], [4.553, 10.091, 22.869], [9.408, 3.154, 15.204], [9.799, 10.099, 22.862], [8.649, 1.349, 22.433], [7.393, 1.35, 20.847], [2.676, 9.809, 13.967], [6.164, 6.522, 19.219], [10.122, 1.352, 21.049], [4.866, 1.342, 21.048], [4.122, 1.642, 18.195], [9.043, 0.738, 12.641], [4.872, 4.845, 21.056], [3.402, 8.341, 22.445], [4.123, 10.257, 15.965], [4.849, 6.392, 17.33], [8.65, 4.849, 22.436], [10.145, 10.102, 16.435], [5.984, 10.095, 21.336], [0.839, 6.691, 19.208], [8.766, 3.364, 18.486], [0.998, 8.412, 16.932], [2.146, 1.354, 20.859], [4.87, 8.343, 21.054], [8.566, 6.363, 18.341], [7.36, 6.6, 22.815], [8.57, 9.837, 15.35], [0.74, 6.6, 21.344], [5.989, 6.595, 21.342], [3.405, 4.842, 22.449], [2.443, 0.99, 15.17], [5.884, 8.338, 17.391], [6.536, 1.437, 17.058], [3.262, 6.824, 18.483], [1.899, 2.768, 14.443], [0.46, 0.577, 14.824], [4.641, 8.52, 13.028], [4.171, 5.172, 12.822], [3.498, 9.786, 18.731], [9.228, 1.148, 17.374], [8.276, 7.964, 14.296], [10.184, 3.15, 17.013], [6.261, 3.048, 19.179], [7.215, 6.287, 13.728], [8.065, 1.452, 15.495], [5.663, 6.709, 12.642], [3.608, 3.638, 14.024], [4.014, 8.617, 14.915], [8.767, 4.965, 14.171], [6.244, 4.793, 17.075], [0.116, 2.365, 13.569]]}, "structure_after_r2SCAN": {"cell_angstrom": [10.5, 10.5, 28.0], "elements": "Si O O Si O O O O O O O O O O Si O O O O Si O Si O Si O O O Si O O Si O Si Si O O O O O Si O O Si Si Si Si Si O O O O O O Si Si O O O Si Si Si Si O O O O O O Si Si O O O O Hf O O Hf Hf O O Hf O O O O O Hf Hf O O Hf Hf O O Hf O O O O O Hf O O O Hf Hf Hf O O Hf O O O Hf O O O O O O O O Hf O Hf Hf Hf Hf O O O O O O O O Hf Hf Hf Hf O O O O O O O O O Mg Mg O O Mg Sc Mg Mg Mg O Sc", "tags": "10011111001101001000000010101101100110010001010000011001001111001111100122122122222111111222112121112121222112121222112211221121211122121222111111111111111111111", "positions_angstrom": [[5.536, 5.362, 9.732], [6.033, 1.217, 6.165], [3.886, 8.082, 8.481], [3.484, 4.5, 11.57], [1.367, 1.638, 12.142], [0.046, 9.319, 11.383], [10.456, 0.727, 9.308], [6.607, 4.237, 10.111], [4.447, 2.524, 7.892], [1.002, 2.716, 5.128], [3.686, 2.915, 12.097], [8.06, 2.732, 11.488], [8.086, 0.843, 7.851], [1.387, 7.828, 9.554], [3.244, 1.565, 8.421], [6.092, 9.52, 7.697], [1.91, 4.737, 11.556], [9.304, 9.105, 7.9], [6.905, 5.936, 5.894], [1.547, 9.244, 5.732], [5.449, 5.414, 8.144], [9.769, 4.477, 8.361], [0.288, 3.91, 7.261], [2.596, 6.413, 5.855], [6.592, 1.647, 9.685], [10.462, 9.365, 5.453], [8.21, 10.122, 10.283], [6.982, 0.121, 6.867], [8.232, 8.714, 12.564], [4.055, 4.803, 10.13], [2.14, 1.703, 5.743], [10.098, 4.362, 12.595], [9.068, 9.792, 11.786], [4.805, 9.402, 8.668], [7.857, 9.764, 5.799], [8.729, 3.293, 8.907], [0.269, 6.745, 11.68], [8.753, 5.523, 7.671], [1.642, 5.239, 5.257], [2.781, 1.645, 11.452], [5.622, 3.816, 5.992], [9.032, 7.354, 5.836], [8.516, 5.862, 6.107], [7.68, 1.633, 12.612], [4.952, 2.414, 6.341], [3.413, 9.374, 12.538], [9.152, 8.893, 6.265], [4.192, 6.049, 5.836], [2.104, 0.169, 5.191], [2.278, 7.878, 5.15], [9.487, 4.816, 5.246], [2.81, 1.971, 9.893], [2.424, 8.329, 11.827], [5.515, 5.344, 6.508], [2.284, 7.912, 8.232], [5.492, 9.658, 10.125], [2.138, 6.531, 7.41], [2.01, 1.713, 7.379], [9.241, 0.04, 8.706], [1.006, 8.061, 11.095], [0.348, 5.141, 11.367], [7.555, 2.975, 9.956], [3.814, 0.082, 8.259], [1.738, 9.137, 7.336], [10.439, 4.958, 9.789], [7.298, 2.186, 14.029], [5.866, 6.624, 10.662], [3.606, 0.262, 11.726], [6.626, 0.24, 10.481], [0.465, 4.179, 5.671], [3.65, 2.209, 5.394], [6.548, 0.595, 12.051], [7.735, 10.127, 22.798], [2.487, 3.116, 22.815], [7.75, 8.215, 18.684], [2.488, 10.12, 22.803], [4.931, 6.612, 22.864], [2.31, 8.421, 18.698], [6.36, 3.116, 21.324], [10.175, 3.119, 22.861], [7.735, 3.123, 22.792], [1.115, 10.121, 21.332], [10.176, 6.623, 22.855], [4.434, 2.58, 15.442], [4.458, 6.926, 15.668], [9.407, 8.716, 17.783], [9.623, 6.661, 15.36], [5.339, 3.066, 17.053], [7.716, 4.816, 18.724], [2.487, 6.623, 22.814], [4.931, 3.11, 22.859], [1.117, 3.122, 21.34], [2.322, 5.002, 18.631], [1.68, 3.08, 19.123], [10.5, 4.87, 21.046], [5.388, 10.313, 17.553], [2.524, 8.368, 20.852], [1.282, 10.15, 19.258], [6.976, 10.19, 19.115], [1.839, 1.06, 16.976], [7.772, 8.37, 20.847], [10.418, 6.831, 17.082], [10.498, 8.372, 21.04], [0.925, 5.012, 17.206], [2.526, 4.873, 20.859], [9.03, 8.371, 22.429], [3.779, 1.363, 22.437], [8.032, 1.598, 18.676], [4.01, 4.507, 17.659], [7.773, 4.878, 20.843], [2.587, 1.209, 18.766], [4.93, 10.113, 22.862], [9.567, 3.187, 15.186], [10.176, 10.121, 22.855], [9.026, 1.371, 22.426], [7.77, 1.371, 20.84], [2.807, 9.825, 13.994], [6.488, 6.546, 19.219], [10.499, 1.374, 21.042], [5.244, 1.364, 21.04], [4.448, 1.667, 18.189], [9.102, 0.739, 12.627], [5.249, 4.867, 21.049], [3.779, 8.362, 22.437], [4.38, 10.302, 15.933], [5.148, 6.418, 17.324], [9.027, 4.87, 22.429], [10.391, 10.102, 16.415], [6.361, 10.116, 21.329], [1.16, 6.707, 19.207], [9.066, 3.382, 18.455], [1.303, 8.419, 16.912], [2.523, 1.375, 20.852], [5.247, 8.364, 21.046], [8.865, 6.375, 18.302], [7.737, 6.622, 22.808], [8.805, 9.815, 15.371], [1.118, 6.621, 21.337], [6.366, 6.617, 21.334], [3.782, 4.864, 22.442], [2.631, 1.056, 15.119], [6.211, 8.358, 17.366], [6.814, 1.456, 17.031], [3.576, 6.84, 18.494], [2.054, 2.858, 14.478], [0.633, 0.669, 14.848], [4.731, 8.516, 13.009], [4.27, 5.237, 12.811], [3.803, 9.799, 18.673], [9.5, 1.148, 17.358], [8.443, 7.955, 14.294], [10.438, 3.179, 16.937], [6.584, 3.072, 19.182], [7.35, 6.292, 13.773], [8.318, 1.445, 15.447], [5.826, 6.754, 12.613], [3.766, 3.715, 14.023], [4.165, 8.644, 14.907], [8.89, 4.982, 14.145], [6.536, 4.811, 17.058], [0.271, 2.458, 13.539]]}, "run_times": ["melt and quench of 2 cells with the learned potential PET-MAD, 64 runs (161 atoms): 1,972 to 5,791 s each on 4 vCPUs (AMD EPYC, Intel Xeon).", "r²SCAN relaxation, 128 runs (161 atoms): 85 to 767 s each on 16 vCPUs (AMD EPYC, Intel Xeon).", "HSE06 single point, 4 runs (161 atoms): 411 to 1,130 s each on 16 vCPUs (AMD EPYC, Intel Xeon)."]}